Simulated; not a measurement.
{"formula": "Y4GeSe2", "space_group": "Cmcm", "property": "orbital make-up of the electronic states", "method": {"name": "r²SCAN+rVV10, with Löwdin's projections of the states", "program": "our DFT code", "known_error": "In our tests on 61 crystals, our DFT code and VASP agreed within 0.05 eV on a centre and 1 point on a share nine times in ten, but another choice of orbitals often changes a share by 10 to 60% of itself, and typically moves a centre by 0.1 eV, or by 0.3 for an early metal's d and 0.7 for a metal's p."}, "notes": ["Our DFT code projects the states on free atoms' orbitals, made orthogonal by Löwdin's method, and our own script averages over energy, so counts and shares are approximate.", "A shell's centre is the mean energy of the middle 80% of its filled states, over all its element's atoms, and its marks are the means around their 10% and 90% points. Its count includes its share of the bonds, so a formally empty shell has one too.", "Energies are from the Fermi level, and states are counted down to −17 eV. A shell may have gaps between its marks, so its centre is a mean and needn't be a level. Weight in a distant band can pull a mark far out, and the centre too.", "Densities of states are of both spins, and are converged to about 5%, except beside narrow peaks and in dips. Those at the Fermi level are averaged over about 0.1 eV, so beside a steep edge they take in its tail.", "The rest of the states lies in shells that aren't named, such as most elements' outer s, or in no orbital, as between the atoms. Most metals' empty p shells aren't projected on, so their neighbours' counts and shares take in part of that weight.", "The d shell of Y is wide enough to take in part of the neighbours' states, so its weight in the filled states and at the Fermi level can be too high.", "These states are calculated without spin–orbit coupling, which would split Se 4p."], "caution": "The crystal's structure or ground state is in some doubt; see the notes after the results.", "values": {"filled_shells": {"Y 4d": {"electrons_per_atom": 2.1, "centre_eV": -2.58, "lower_mark_eV": null, "upper_mark_eV": -0.3}, "Ge 4s": {"electrons_per_atom": 1.4, "centre_eV": -8.45, "lower_mark_eV": -8.7, "upper_mark_eV": -7.5}, "Ge 4p": {"electrons_per_atom": 3.3, "centre_eV": -2.2, "lower_mark_eV": -3.1, "upper_mark_eV": -1.3}, "Se 4p": {"electrons_per_atom": 4.5, "centre_eV": -5.04, "lower_mark_eV": -5.9, "upper_mark_eV": -4.1}}, "states_at_the_fermi_level_per_eV_per_atom": 0.5, "mean_states_per_eV_per_atom_in_ranges_from_the_fermi_level": {"−1.5 to 0 eV": 0.43, "−0.3 to 0 eV": 0.53, "0 to 0.3 eV": 0.56, "0 to 1.5 eV": 0.59}, "shares_at_the_fermi_level_percent": {"Y 4d": 85, "Se 4p": 3, "Ge 4p": 2, "the rest": 9}, "states_at_the_fermi_level_per_eV_per_atom_of_its_element": {"Y 4d": 0.74, "Ge 4s": 0.01, "Ge 4p": 0.071, "Se 4p": 0.06}}, "structure": {"cell": {"a": 4.035, "b": 13.075, "c": 13.486}, "sites": [["Y", "4a", 0, 0, 0], ["Y", "4c", 0, 0.4516, 0.25], ["Y", "8f", 0, 0.2798, 0.6263], ["Ge", "4c", 0, 0.1068, 0.25], ["Se", "8f", 0, 0.3617, 0.0639]], "relaxed_in": "r²SCAN+rVV10", "starting_structure": "a calculated one from the Alexandria database"}, "ground_state": {"method": "r²SCAN+rVV10", "program": "our DFT code", "energy_above_hull_meV_per_atom": 90, "magnetic_order": "antiferromagnetic"}, "notes_on_the_results": {"notes": ["Part of Y 4d lies far down, among the s bands, which pull its lower mark down to −8.2 eV, so that isn't given as a value.", "Within 1.5 eV of the Fermi level the density of states, per eV and atom and averaged over about 0.1 eV, is highest (0.72) at the upper end of that range. Within 1.5 eV of the Fermi level it is lowest (0.11) at the lower end of that range.", "The remaining notes are on the crystal's structure and ground state.", "Only some starts reach its moments, and DFT often gives such a metal moments that the real one lacks, so this one's may not be real."]}, "run_times": {"this_property": ["Our DFT code, r²SCAN+rVV10 single point with density of states (28 atoms, 81 k-points, 400-point k-mesh for the density of states, spin-polarised): 2.9 min on 16 vCPUs (AMD EPYC)."]}}